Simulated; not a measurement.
{"formula": "RbIn4I5", "space_group": "I4/m", "property": "spin–orbit splittings at the band edges", "method": {"name": "r²SCAN with spin–orbit coupling", "program": "dft", "known_error": "In our tests on 11 semiconductors with no atom heavier than tellurium, r²SCAN's split-off energies were typically 5% under the measured ones (in Carrier and Wei, arXiv:cond-mat/0403409), while its gaps are usually too narrow, and its spin splittings have had only one test against measurement (Sakano et al., arXiv:1205.3005)."}, "notes": ["The bands, and so the gap, were made self-consistent with spin–orbit coupling, with no atom moved.", "The crystal has an inversion, which with time reversal keeps every level twofold, so no band's spins are split.", "Coordinates of k are in the reciprocal axes of the conventional cell.", "The remaining notes are on the crystal's structure and ground state.", "The gap of a halide in r²SCAN+rVV10 is typically 25 to 35% too narrow, by our tests."], "structure": {"cell": {"a": 11.031, "c": 6.969}, "sites": [["Rb", "2a", 0, 0, 0], ["In", "8h", 0.2005, 0.3962, 0], ["I", "2b", 0, 0, 0.5], ["I", "8h", 0.0994, 0.6897, 0]], "relaxed_in": "r²SCAN+rVV10", "starting_structure": "a calculated one from the Alexandria database"}, "values": {"r²SCAN_gap_without_the_coupling_eV": 1.87, "r²SCAN_gap_with_the_coupling_eV": 1.81, "valence_top_at": "zone-boundary point k = (0.5, 0, 0.5)", "conduction_bottom_at": "zone-boundary point k = (0.5, 0, 0.5)", "valence_spin_splitting_meV": 0, "valence_spin_splitting_coefficient_α_eV_Å": 0, "conduction_spin_splitting_meV": 0, "conduction_spin_splitting_coefficient_α_eV_Å": 0}, "ground_state": {"method": "r²SCAN+rVV10", "program": "dft", "energy_above_hull_meV_per_atom": 57, "magnetic_order": "none"}, "notes_on_the_results": {"notes": ["Without the coupling, neither edge is a threefold level that lies clear of the other bands, so no split-off energy is given."]}, "run_times": {"this_property": ["r²SCAN single point, 2 runs (10 atoms): 6 s (24 k-points) and 18 s (96 k-points) on 4 vCPUs (Intel Xeon).", "r²SCAN single point with band energies, 2 runs (10 atoms, 24 k-points): 12 s (bands at 37 k-points) and 29 s (bands at 38 k-points) on 4 vCPUs (Intel Xeon).", "r²SCAN+SOC single point with band energies (10 atoms, 24 k-points, with a search for the band edges over many further k-points): 64 s on 16 vCPUs (Intel Xeon).", "Together these used 21 vCPU-minutes."]}}